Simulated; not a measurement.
{"formula": "Rb2YTe3O12", "space_group": "R-3m", "property": "electric field gradients and quadrupole couplings", "method": {"name": "r²SCAN", "program": "dft", "known_error": "In our tests on 74 crystals, none a known magnet or with a U, 83 quadrupole couplings lay typically 10% from the measured ones, but small ones can be far off, and in four salts with nearly degenerate d orbitals Fe's Mössbauer splittings were mostly 1.6 to 3 times too large."}, "notes": ["The gradients are for atoms at rest. Vzz is the tensor's principal value of largest size. A coupling is the size of eQVzz/h, for the isotope's tabulated quadrupole moment Q (Stone, IAEA, INDC(NDS)-0833, 2021). A site's number counts its element's sites in the structure's order.", "Spin–orbit coupling is left out, which can move the gradients at and beside Te. In our tests it moved some heavy elements' by next to nothing, and Bi's in Bi₂Se₃ by over half.", "The gradients are those of the magnetic state, whose order, uneven filling of the orbitals or slight distortion can give a site a gradient or an asymmetry that the structure's symmetry forbids. Where it makes a site's atoms differ, the largest is given. An NQR line leaves out the hyperfine field of that order, which would split it.", "The remaining notes are on the crystal's structure and ground state.", "Without a U, r²SCAN can turn an insulating oxide or halide with moments into a metal.", "r²SCAN can give a metal moments that are too large, or that the real one lacks, and can choose the wrong order."], "caution": "Some of these results are doubtful; see the notes after them.", "structure": {"cell": {"a": 7.32, "c": 18.592}, "sites": [["Rb", "6c", 0, 0, 0.3794], ["Y", "3a", 0, 0, 0], ["Te", "9d", 0.5, 0, 0.5], ["O", "18h", 0.1316, 0.8684, 0.1809], ["O", "18h", 0.1452, 0.8548, 0.9322]], "relaxed_in": "r²SCAN", "starting_structure": "a calculated one from the Alexandria database"}, "values": {"sites": {"Rb": {"Vzz_1e21_V_per_m2": -1.09, "asymmetry": 0.0, "Vzz_axis": "along c", "isotope": "87Rb", "quadrupole_coupling_size_MHz": 3.5, "highest_NQR_line_MHz": 1.75}, "Y": {"Vzz_1e21_V_per_m2": -1.83, "asymmetry": 0.0}, "Te": {"Vzz_1e21_V_per_m2": -24.6, "asymmetry": 0.22}, "O1": {"Vzz_1e21_V_per_m2": 13.2, "asymmetry": 0.4, "isotope": "17O", "quadrupole_coupling_size_MHz": 8.16, "highest_NQR_line_MHz": 2.38}, "O2": {"Vzz_1e21_V_per_m2": 12.2, "asymmetry": 0.22, "isotope": "17O", "quadrupole_coupling_size_MHz": 7.57, "highest_NQR_line_MHz": 2.25}}}, "ground_state": {"method": "r²SCAN", "program": "dft", "energy_above_hull_meV_per_atom": 47, "magnetic_order": "ferromagnetic", "kind_of_order_is_decided_in_this_method": false}, "notes_on_the_results": {"notes": ["At Y, Te, O1 and O2, a coarser mesh of k-points may change the gradient by up to a quarter, or by 0.04 × 10²¹ V/m² where it is small.", "The remaining notes are on the crystal's structure and ground state.", "The magnetic order is undecided, since the lowest states are too close to rank with confidence.", "The ground state's Fermi level lies about 0.2 eV below a gap of about 2.3 eV, with 1 hole between them for every 18 atoms."]}, "run_times": {"this_property": ["r²SCAN single point with electric field gradients, 2 runs (18 atoms, spin-polarised): 22 s (9×9×9 k-mesh) and 44 s (7×7×7 k-mesh) on 16 vCPUs."]}}